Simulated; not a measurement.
{"formula": "Nb2WPd", "space_group": "Cmmm", "property": "Bader charges", "method": {"name": "r²SCAN, with Bader's analysis of the density", "program": "our DFT code", "known_error": "In our tests on over 100 crystals, our DFT code's and VASP's mean charges of an element differed by 0.01 e in the median, and by about 0.3 e at most, in perchlorates, where our DFT code's match a calculation with all the electrons."}, "notes": ["A Bader charge is not an oxidation state: in a salt it's usually smaller, and in an alloy it also counts how the atoms share the space.", "Our own script averages the atoms' charges, and gives any maximum of the density on a bond between two like atoms of a non-metal or metalloid to those atoms.", "Electrons between the atoms, as in an electride, count as an atom's unless the density has a maximum there.", "The values leave out spin–orbit coupling."], "values": {"mean_charges_e": {"Nb": 0.62, "W": -0.45, "Pd": -0.79}, "mean_basin_volumes_Å3": {"Nb": 14.9, "W": 18.4, "Pd": 17.7}}, "structure": {"cell": {"a": 3.298, "b": 4.424, "c": 9.035}, "sites": [["Nb", "4k", 0, 0, 0.254], ["W", "2b", 0.5, 0, 0], ["Pd", "2c", 0.5, 0, 0.5]], "relaxed_in": "r²SCAN", "starting_structure": "a calculated one, made by putting other elements into a structure from the Materials Project or the Crystallography Open Database and relaxing it with the learned potential PET-OMat"}, "ground_state": {"method": "r²SCAN", "program": "our DFT code", "energy_above_hull_meV_per_atom": 26, "magnetic_order": "none"}, "run_times": {"this_property": ["Our DFT code, r²SCAN single point with Bader charges (4 atoms, 3,200 k-points): 32 s on 4 vCPUs (AMD EPYC)."]}}